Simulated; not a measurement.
{"formula": "Ba3AgUS6", "space_group": "R-3c", "property": "a calculation that gave no result", "of": {"calculation": "the electrons' response", "settings": {"functional": "hse06"}}, "method": {"name": "the electrons' response in HSE06, for the crystal as relaxed in r²SCAN+rVV10", "program": "dft"}, "notes": ["The remaining notes are on the crystal's structure and ground state.", "A partly filled 5f shell has several states in r²SCAN, and a calculation can end in one that is up to 0.1 eV per atom above the lowest, with another gap and another ranking of the magnetic orders.", "The ground state's moments on uranium are the spins alone, without the orbital moments that spin–orbit coupling brings. The real moments on uranium, and their order, may be quite different, or they may vanish.", "r²SCAN puts the filled 5f levels of uranium too high and the empty ones too low, so the real gap may be much wider than r²SCAN's.", "With spin–orbit coupling a gap in r²SCAN+rVV10 is usually too narrow, so it needn't be nearer the real one than the gap without.", "r²SCAN+rVV10 can choose the wrong magnetic order, or give one to a crystal that really has none."], "caution": "The crystal's structure or ground state is in some doubt; see the notes after the results.", "structure": {"cell": {"a": 12.209, "c": 13.889}, "sites": [["Ag", "6a", 0, 0, 0.25], ["Ba", "18e", 0.374, 0, 0.25], ["U", "6b", 0, 0, 0], ["S", "36f", 0.0263, 0.1848, 0.3895]], "relaxed_in": "r²SCAN+rVV10", "starting_structure": "a calculated one from the Materials Project"}, "ground_state": {"method": "r²SCAN+rVV10", "program": "dft", "energy_above_hull_meV_per_atom": 0, "magnetic_order": "antiferromagnetic"}, "notes_on_the_results": {"notes": ["It was stopped before it finished.", "The remaining notes are on the crystal's structure and ground state.", "The ground state's band edges weren't searched for again with spin–orbit coupling, so its gap with that may be too wide."]}, "run_times": {"this_calculation": ["HSE06 single point (44 atoms, 12 k-points, spin-polarised): 2.4 h on 16 vCPUs (Intel Xeon).", "HSE06 DFPT permittivity and Born charges with their ground state, unfinished (44 atoms, 12 k-points, spin-polarised): 13 h on 32 vCPUs (Intel Xeon).", "Together these used 439 vCPU-hours."]}}